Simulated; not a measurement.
{"material": "P6₃/mmc Ti₂AlC(0001) on Pm-3m ZrRh₃(111)", "family": "joints between two conductors", "design": {"substrate": "ZrRh3", "film": "Ti2AlC", "fit": 1}, "method": "One abrupt interface between two stoichiometric slabs in vacuum, at 0 K, with the film strained to the substrate. Indices are on the axes of each space group's standard setting. Each crystal was relaxed beforehand in r²SCAN+rVV10 in VASP. The learned potential PET-MAD ranked its faces and endings, and with D3 chose the arrangement, and but for magnetic metals and some other magnets set the film's thinning and inner displacements and each slab's far face, which DFT holds as they are. r²SCAN+rVV10 in our DFT code (PAW, 480 eV, dipole correction) relaxed up to 6 Å on each side of the interface, and the same atoms of each slab alone, for up to three pairs of endings. The values are those of the pair with the highest work of separation less the cost of its two cuts, which is the potential's less what the bare slabs gain in DFT.", "check_against_measurements": {"summary": "The works were compared with published values for 30 pairs. The 6 pairs of solid elements, whose values rest on estimated surface energies, were 0.27 J/m² off (root mean square), but the 24 of a metal on a carbide, nitride or boride, mostly measured as liquid drops and then raised by 28% (the median by which the solid metals' calculated surface energies exceed their liquids' measured surface tensions), were 1.3 J/m² too high on average, and their differences hardly beat predicting none (1.15 against 1.26 J/m²). The work functions of 41 faces, nearly all of elements, were 0.31 eV off, and 0.11 eV too low on average. Works between other compounds, and the distance, are unchecked. About a fifth of the library was added after this comparison: most of its magnets, ordered alloys and semimetals, every crystal of over 24 atoms, and those with Pr, Nd or a noble gas.", "properties": {"work of separation": {"bar": "missed, with an error in a change of 1.18 J/m², against a bar of 0.45 and 1.44 for predicting no change", "least_change_taken_as_resolved": "1.45 J/m²"}, "contact potential": {"bar": "missed, with an error in a change of 0.41 eV, against a bar of 0.30 and 0.82 for predicting no change", "least_change_taken_as_resolved": "0.45 eV"}}}, "warnings": ["Nothing tests how far the two crystals would react in time, or whether this interface could be grown. Other faces, endings or oxygen contents can give very different values."], "substrate": {"formula": "ZrRh3", "space_group": "Pm-3m", "lattice_lengths_A": [3.922, 3.922, 3.922], "face": "(111)", "cells_in_the_ending": 1, "outer_planes_before_relaxing": "ZrRh₃, ZrRh₃ at 2.3 Å", "on_the_relaxed_bare_face": "each element's outermost atom lies at a depth of 0.0 Å for Rh and 0.1 Å for Zr", "bare_work_function_eV": 4.52}, "film": {"formula": "Ti2AlC", "space_group": "P6_3/mmc", "lattice_lengths_A": [3.052, 3.052, 13.682], "face": "(0001)", "cells_in_the_ending": 1, "outer_planes_before_relaxing": "Ti, C at 1.1 Å, Ti at 2.3 Å", "on_the_relaxed_bare_face": "each element's outermost atom lies at a depth of 0.0 Å for Ti, 1.0 Å for C and 4.4 Å for Al", "note": "The lattice lengths are the unstrained crystal's, and the bare levels the strained film's.", "bare_work_function_eV": 4.45}, "fit": "3 cells of Ti₂AlC(0001) on 1 of ZrRh₃(111), with [01-10] along [10-1], in 26.6 Å² and 48 atoms; the film is strained by +4.9% and +4.9% in the plane and −2.4% along its normal", "values": {"work_of_separation_J_per_m2": 4.97, "shortest_distance_across_A": 2.46, "contact_potential_eV": -0.07}, "standard_errors": {}, "definitions": {"work_of_separation_J_per_m2": "The energy to part the interface into two relaxed slabs, with the film still strained.", "shortest_distance_across_A": "The shortest distance between an atom of the substrate and one of the film.", "contact_potential_eV": "The film's work function less the substrate's, on the bare faces that join."}, "search": ["the learned potential PET-MAD, with D3's dispersion, relaxed 32 placings of 2 pairs of endings, and has a work of separation of 5.28 J/m² for this one", "ZrRh₃ ends, before relaxing and in one cell of its face, in ZrRh₃, ZrRh₃ at 2.3 Å", "Ti₂AlC ends, before relaxing and in one cell of its face, in Ti, C at 1.1 Å, Ti at 2.3 Å"], "other_endings": ["in the same DFT with Ti₂AlC ending in Al, Ti at 2.3 Å, which ranks 0.55 J/m² behind: contact potential −0.13 eV and work of separation 4.41 J/m², with a bare work function of 4.39 eV for Ti₂AlC and Al–Rh nearest across (its joined cell's furthest atom, of Al, moved 0.99 Å)"], "bonding": "shortest distance across 2.46 Å (Ti–Rh, the film's atom first); contacts within 1.17 times their covalent radii and 0.7 Å of both atoms' shortest: Ti–Rh 26.3 per nm² at 2.46–3.03 Å, Ti–Zr 3.8 per nm² at 2.82 Å", "structure": {"cell_A": [[5.546, 0.0, 0.0], [-2.773, 4.803, 0.0], [0.0, 0.0, 38.4]], "symbols": "Zr Rh Rh Rh Zr Rh Rh Rh Zr Rh Rh Rh Zr Rh Rh Rh Zr Rh Rh Rh Zr Rh Rh Rh Al Ti C Ti Al Ti C Ti Al Ti C Ti Al Ti C Ti Al Ti C Ti Al Ti C Ti", "substrate_atoms": 24, "positions_from_the_learned_potential_A": [[2.78, 1.6, 6.93], [-1.38, 4.0, 6.91], [0.0, 1.61, 6.91], [1.38, 4.0, 6.91], [-0.0, 3.21, 9.11], [4.15, 0.8, 9.11], [2.77, 3.2, 9.11], [1.39, 0.81, 9.11], [2.77, 4.8, 11.37], [1.39, 2.4, 11.37], [0.0, 4.8, 11.37], [-1.39, 2.4, 11.37], [2.77, 1.59, 13.59], [-1.39, 4.0, 13.63], [-0.0, 1.6, 13.63], [1.39, 4.0, 13.64], [0.02, 3.23, 15.92], [4.15, 0.82, 15.87], [2.78, 3.17, 15.88], [1.39, 0.82, 15.86], [2.74, 4.73, 17.91], [1.41, 2.38, 18.29], [2.78, 0.14, 18.22], [-1.3, 2.44, 18.23], [-1.47, 3.88, 31.49], [0.37, 0.68, 29.32], [2.22, 0.68, 28.2], [-1.47, 3.88, 27.08], [0.37, 0.68, 24.88], [-1.48, 3.87, 22.66], [2.23, 0.66, 21.58], [0.43, 0.79, 20.52], [4.08, 0.68, 31.49], [3.15, 2.28, 29.32], [-0.55, 2.28, 28.2], [4.07, 0.68, 27.08], [3.15, 2.28, 24.88], [4.06, 0.66, 22.66], [-0.57, 2.28, 21.59], [3.1, 2.25, 20.39], [1.31, 2.28, 31.49], [0.37, 3.88, 29.32], [2.22, 3.88, 28.2], [1.3, 2.28, 27.08], [0.37, 3.88, 24.88], [1.31, 2.31, 22.68], [2.24, 3.91, 21.52], [0.37, 3.81, 20.37]], "relaxed_positions_A": [[2.78, 1.6, 6.93], [-1.38, 4.0, 6.91], [0.0, 1.61, 6.91], [1.38, 4.0, 6.91], [-0.0, 3.21, 9.11], [4.15, 0.8, 9.11], [2.77, 3.2, 9.11], [1.39, 0.81, 9.11], [2.77, 4.8, 11.37], [1.39, 2.4, 11.37], [0.0, 4.8, 11.37], [-1.39, 2.4, 11.37], [2.77, 1.59, 13.59], [-1.38, 4.0, 13.63], [0.0, 1.61, 13.64], [1.39, 4.0, 13.64], [0.02, 3.22, 15.94], [4.15, 0.81, 15.87], [2.78, 3.16, 15.87], [1.4, 0.81, 15.86], [2.77, 4.75, 17.89], [1.41, 2.39, 18.31], [2.79, 0.14, 18.26], [-1.31, 2.45, 18.27], [-1.48, 3.86, 31.56], [0.36, 0.66, 29.39], [2.21, 0.66, 28.27], [-1.49, 3.86, 27.15], [0.36, 0.66, 24.95], [-1.49, 3.85, 22.71], [2.22, 0.65, 21.63], [0.41, 0.74, 20.56], [4.07, 0.66, 31.56], [3.13, 2.26, 29.39], [-0.56, 2.26, 28.27], [4.06, 0.66, 27.15], [3.13, 2.26, 24.95], [4.04, 0.65, 22.71], [-0.58, 2.25, 21.64], [3.08, 2.23, 20.43], [1.29, 2.26, 31.56], [0.36, 3.86, 29.39], [2.21, 3.86, 28.27], [1.29, 2.26, 27.15], [0.36, 3.86, 24.95], [1.29, 2.28, 22.74], [2.22, 3.88, 21.59], [0.36, 3.78, 20.41]], "largest_force_eV_per_A": 0.028}, "run_times": ["structure search with the learned potential PET-MAD and D3 (48 atoms): 112 s on 16 vCPUs (Intel Xeon).", "r²SCAN+rVV10 relaxation of a slab in our DFT code, 5 runs (24 to 48 atoms): 29 to 97 s each on 16 vCPUs (AMD EPYC, Intel Xeon).", "r²SCAN+rVV10 single point of a slab in our DFT code, 5 runs (24 to 48 atoms): 20 to 150 s each on 16 vCPUs (AMD EPYC)."]}